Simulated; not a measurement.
{"property": "binding energies and charge levels of a defect pair", "host": "bulk 2H-WS₂", "formula": "WS2", "space_group": "P6_3/mmc", "defect": "O on a site of S next to an interstitial H", "symbol": "O_S–H_i", "method": "The defects' values and the gaps are calculated by DFT, and not measured. The main ones are the hybrid HSE06's, with r²SCAN's beside them where those were obtained. The program is the DFT code, a plane-wave PAW code, at 420 eV, with one mean-value k-point in each supercell. In every functional the cell is held at the measured lattice, and the host's sites and the distances between them are r²SCAN's. At each charge r²SCAN relaxed many starts in the small cell (sites, bonds made or broken, spins and random moves), and the best of those in the main cell. HSE06 then relaxed the best few at the charges that might be stable, with further starts where a carrier might settle on one atom. Charged cells have Kumagai and Oba's correction (Phys. Rev. B 89, 195205), by our own code, with the static permittivity. Band edges are the perfect crystal's in the same functional, a hybrid's from a coarse mesh plus r²SCAN's change to a fine one, and they aren't shifted to the measured gap. As a check of the size, r²SCAN's lowest structures were relaxed again in the large cell. There is no spin–orbit coupling, dispersion term or vibrational energy. Each run's spin is collinear and fixed. Open shells with no net spin were tried only on dangling bonds in a covalent crystal, or where some moments had turned over by themselves. Holes on separate anions were mostly tried only with parallel spins, so their net spin is undecided.", "known_error": "Against 60 measured levels of pairs, most of them in Si and none a deep one in an oxide, this method's HSE06 missed by 0.09 eV on average and by at most 0.42, so close levels or spins may be in the wrong order, and 14 of the 60 came out metastable or at or beyond a band's edge. Against 18 measured binding energies HSE06 missed by 0.21 eV on average and by at most 0.74, nearly always binding too strongly. Other functionals' values weren't checked against measurements. Levels in wide-gap oxides and nitrides are probably less sure, since they move with the share of exact exchange. The large cell moved about 95% of r²SCAN's levels and bindings by 0.09 eV or less, though it tends to move a layered host's further. Searching 61 defects again, with three times the random moves, found a lower state in HSE06 for 5 of them, by 0.2 to 0.5 eV, and at 7 of 183 stable charges.", "definitions": "The two parts are nearest neighbours of their kinds of site, and an interstitial lies beside its partner or on an atom beside it. A binding energy is the separate parts' energy less the pair's, so it's positive where they attract. At a fixed charge the parts share it in the cheapest way that their counted states allow, which may leave a hole (h⁺) or an electron (e⁻) to the crystal. At a given Fermi level each has its own stable charge, and electrons come and go at that level. A neutral defect is the lowest of its neutral state and its charged ones with their carriers given to the crystal, at the band's edge or self-trapped. Each charge has the lowest sites, shape and spin that were found for it, so a level may join states on unlike sites. Levels are thermodynamic. Stable charges, structures and unlabelled values are HSE06's. A level at or just beyond an edge is of a localised state, and may lie inside the real gap, above all where HSE06's is too narrow. Another functional's values are for the same charges, from its own valence band, and may lie outside its own gap. They're left out where no such state was obtained in it, or its lowest isn't counted. A state isn't counted if a carrier has over 30% of its weight spread on the far half of the atoms, so shallow, hydrogen-like levels are missing, and such a donor or acceptor shows as charged across the gap. Nor is one in which the host breaks down at an extreme charge, by joining its anions with more holes than the parts bring or by further atoms leaving their sites, though most that have a milder charge's shape do count, as do most pairs with v_O at +2. Such states weren't searched in full. A state's energy is its cell's less the perfect cell's, with its electrons exchanged at the valence band's top and no reservoir for its atoms. Its nearest atoms are in Å from its middle. An atom's moment is the spin in its share of the cell, which can be a neighbour's dangling bond's. A small v is a vacancy.", "notes_with_values_in_HSE06_unless_they_name_another_method": [], "band_gap_eV": {"HSE06": 1.51, "r2SCAN": 1.09}, "binding_energies": {"at_fixed_charge": [{"reaction": "O_S(0) + H_i(+1) → O_S–H_i(+1)", "binding_eV": {"HSE06": 0.81, "r2SCAN": 0.71, "r2SCAN_in_the_large_cell": 0.68}}, {"reaction": "O_S(0) + H_i(0) → O_S–H_i(0)", "binding_eV": {"HSE06": 0.61, "r2SCAN": 0.57, "r2SCAN_in_the_large_cell": 0.53}}], "by_fermi_level_in_HSE06": [{"fermi_level": "the valence band's top", "reaction": "O_S(0) + H_i(+1) → O_S–H_i(+1)", "binding_eV": {"HSE06": 0.81}}, {"fermi_level": "mid-gap", "reaction": "O_S(0) + H_i(+1) → O_S–H_i(+1)", "binding_eV": {"HSE06": 0.81}}, {"fermi_level": "the conduction band's bottom", "reaction": "O_S(0) + H_i(-1) → O_S–H_i(0) + e⁻", "binding_eV": {"HSE06": 0.28}}], "between_neutral_defects_in_HSE06": {"binding_eV": {"HSE06": 0.61}, "with_their_carriers_in_the_crystal": []}}, "stable_charges_in_HSE06": [1, 0], "charge_transition_levels": [{"transition": "(+1/0)", "above_valence_band_eV": {"HSE06": 1.22, "r2SCAN": 0.95, "r2SCAN_in_the_large_cell": 0.99}, "below_conduction_band_in_HSE06_eV": 0.29}], "levels_at_or_just_beyond_an_edge_in_HSE06": [{"transition": "(0/-1)", "above_valence_band_eV": {"HSE06": 1.51}, "below_conduction_band_in_HSE06_eV": 0.0}], "parts_alone": {"O_S": {"stable_charges_in_HSE06": [0], "charge_transition_levels": []}, "H_i": {"stable_charges_in_HSE06": [1, 0, -1], "charge_transition_levels": [{"transition": "(+1/0)", "above_valence_band_eV": {"HSE06": 1.02, "r2SCAN": 0.81, "r2SCAN_in_the_large_cell": 0.83}, "below_conduction_band_in_HSE06_eV": 0.49}, {"transition": "(0/-1)", "above_valence_band_eV": {"HSE06": 1.18, "r2SCAN": 0.89, "r2SCAN_in_the_large_cell": 0.88}, "below_conduction_band_in_HSE06_eV": 0.33}]}}, "states": [{"method": "HSE06", "charge": 1, "stable_for_fermi_levels_eV": [0.0, 1.22], "net_spin_μB": 0, "structure": "One O lies 0.40 Å from a 3-fold site of S, with 1 H at 0.97 Å, 3 W at 2.16 Å and 1 S at 2.74 Å. One H lies between the sites, with 1 O at 0.97 Å, 3 W at 2.81 Å and 8 S at 3.07 to 3.18 Å. Those two atoms are 0.97 Å apart.", "energy_eV": {"HSE06": 320.92}, "of_which_Kumagai_Oba_correction_eV": 0.115, "nearest_atoms": ["O 0.00 0.00 0.48", "H 0.00 0.00 -0.48", "W -1.57 -0.90 1.67", "W 1.57 -0.90 1.67", "W 0.00 1.81 1.67", "S 0.00 0.00 3.23", "S 1.57 -0.90 -2.96", "S -1.58 -0.91 -2.96", "S -0.01 1.82 -2.96", "S 3.12 0.00 0.09", "S 1.56 2.70 0.09", "S 1.56 -2.70 0.09", "S -3.12 0.00 0.09", "S -1.56 -2.70 0.09", "S -1.56 2.71 0.09"]}, {"method": "HSE06", "charge": 0, "stable_for_fermi_levels_eV": [1.22, 1.51], "net_spin_μB": 1, "structure": "One H lies between the sites, with 1 O at 0.97 Å, 2 W at 2.73 Å and 6 S at 2.77 to 3.24 Å. One O lies 0.36 Å from a 3-fold site of S, with 1 H at 0.97 Å and 3 W at 2.13 to 2.58 Å. Those two atoms are 0.97 Å apart. Its largest moments, in μB, are 0.63 on W.", "energy_eV": {"HSE06": 322.14}, "of_which_Kumagai_Oba_correction_eV": 0, "nearest_atoms": ["H 0.00 -0.15 -0.46", "O 0.00 0.15 0.46", "W -1.55 -0.52 1.76", "W 1.55 -0.52 1.76", "W 0.00 2.30 1.89", "S 1.57 -2.34 0.21", "S -1.57 -2.34 0.21", "S 1.57 -0.50 -2.83", "S 0.00 0.41 3.31", "S -1.57 -0.50 -2.83", "S -3.11 0.41 0.21", "S 3.12 0.41 0.21", "S -1.54 3.11 0.25", "S 1.54 3.11 0.25", "S 0.00 2.23 -2.83"], "next_state_found": {"method": "HSE06", "higher_by_eV": {"HSE06": 0.09}, "net_spin_μB": 1, "structure": "One H lies between the sites, with 1 O at 0.98 Å, 3 W at 2.85 to 2.89 Å and 8 S at 2.98 to 3.22 Å. One O lies 0.33 Å from a 3-fold site of S, with 1 H at 0.98 Å and 3 W at 2.17 to 2.20 Å. Those two atoms are 0.98 Å apart. Its largest moments, in μB, are 0.13 on W, 0.11 on W and 0.10 on W."}}, {"method": "HSE06", "charge": -1, "stable_for_fermi_levels_eV": null, "net_spin_μB": 0, "structure": "One H lies between the sites, with 1 O at 0.97 Å, 3 W at 2.44 to 2.60 Å and 2 S at 2.78 Å. One O lies 0.57 Å from a 3-fold site of S, with 1 H at 0.97 Å, 2 W at 2.14 Å and 2 S at 2.71 Å. Those two atoms are 0.97 Å apart.", "energy_eV": {"HSE06": 323.647}, "of_which_Kumagai_Oba_correction_eV": 0.203}], "search": {"charges_tried": [-3, -2, -1, 0, 1, 2, 3], "r2SCAN_relaxations_in_the_small_cell": 307, "r2SCAN_relaxations_in_the_main_cell": 27, "HSE06_relaxations": 12}, "host_crystal": {"lattice": "measured (Schutte et al., Journal of Solid State Chemistry, 1987, doi:10.1016/0022-4596(87)90057-0), with the atoms relaxed in r²SCAN", "primitive_cell_Å": ["3.1530 0.0000 0.0000", "-1.5765 2.7306 0.0000", "0.0000 0.0000 12.3230"], "atoms_Å": ["W 0.0000 1.8204 3.0808", "W 1.5765 0.9102 9.2423", "S 0.0000 1.8204 7.6779", "S 1.5765 0.9102 4.6451", "S 1.5765 0.9102 1.5164", "S 0.0000 1.8204 10.8066"], "static_permittivity_in_r2SCAN_xx_yy_zz": [13.4, 13.4, 5.8], "supercells": {"small": {"atoms": 72, "nearest_image_Å": 10.9}, "main": {"atoms": 120, "nearest_image_Å": 12.6, "matrix": [[0, -4, 0], [1, 0, 1], [-5, -3, 0]], "k_point": [0.23, 0.27, 0.25]}, "large": {"atoms": 240, "nearest_image_Å": 17.6}}}, "run_times": ["search of many r²SCAN relaxations, four at a time, in the small cell, 10 runs (72 to 73 atoms): 527 to 1,471 s each on 16 vCPUs (AMD EPYC).", "r²SCAN relaxation, in the main cell, 28 runs: 48 to 397 s each on 8 vCPUs (AMD EPYC).", "HSE06 band edges, in the primitive cell (6 atoms): 13 s on 32 vCPUs (AMD EPYC).", "r²SCAN band edges, in the primitive cell, 2 runs (6 atoms): 6 to 11 s each on 32 vCPUs (AMD EPYC).", "HSE06 relaxation, in the main cell, 13 runs: 6 to 17 s each on one H100.", "r²SCAN relaxation, in the large cell, 4 runs: 4 to 8 s each on one H100."]}